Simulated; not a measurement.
{"material": "amorphous Zr₆₅N₃₅", "family": "amorphous metals", "design": {"base": "Zr", "second": "N", "second_percent": 35, "third": null, "third_percent": 0, "fourth": null, "fourth_percent": 0}, "nominal_atomic_percent": {"N": 35.0, "Zr": 65.0}, "method": "The learned potential PET-MAD-S 1.6 cooled 6 melts of about 99 atoms (starting temperature 3600 to 3900 K) at 250 to 760 K/ps, with its pressure corrected to DFT's, to 45% of their starting temperature, and then to 300 K in a few ps. r²SCAN then relaxed each glass's atoms and volume at 0 K. Where there is nitrogen, springs keep its atoms from pairing while a cell is hot, so a real melt might lose that nitrogen as gas. So fast a quench leaves more disorder than a real glass has, and the composition may really crystallise or unmix. VASP then calculated the cells in r²SCAN at one k-point, without spin. A cell counts as relaxed if no force is over 0.15 eV/Å. For the moduli, our DFT code relaxed the atoms of each cell further, to a tolerance of 0.01 eV/Å, in r²SCAN at one k-point, at VASP's volume and with spin treated as in VASP. In the cells that gave moduli, atoms moved by up to 0.63 Å, so some of the moduli are of a slightly different structure from the other values'. Our DFT code then relaxed the atoms again under each of six strains, at ±1%. A cell gives no moduli if an atom then moves by over 0.15 Å. The cells that stay elastic may be stiffer than the others. One k-point is coarse for a metal, so a finer mesh could move the moduli either way. The moduli are Voigt's averages, an upper bound. Neighbours are counted within the mean of their solid-angle shells (but within 0.4 Å of the sum of their covalent radii for a pair with N), and their means are over the atoms. The mean bond length averages each kind of bond's median. The formation energy is from the elements' crystals and molecules, whose runs had their own cutoff and k-meshes, with no correction.", "check_against_measurements": {"summary": "Against measurements on amorphous metals, this method's mean error, and its root-mean-square error in a change, were: density 3% high and 9% (31 cases); Young's modulus 9% low and 17% (58 cases, and 2 with no value). Over amorphous materials of all sorts, they were 1% high and 2% for 50 bond lengths, and 1% high and 13% for 53 coordination numbers. No formation energy or thermal conductivity was compared. Magnetisations were compared almost only for alloys rich in Fe, Co and Ni. The spins start parallel, so a dilute alloy can keep a moment here and really be no ferromagnet, as Co₄₅Y₅₅ did, with 0.12 T. Moduli for which DFT relaxed the atoms under strain, as here, weren't compared with measurements. In those that were, a learned potential proposed how the atoms shift, which relaxes them less fully, and so gives stiffer values. So this record's method is probably further below measured moduli, on average, than that comparison shows.", "properties": {"density": {"bar": "missed, with an error in a change of 9%, against a bar of 5.5% and 80% for predicting no change", "least_change_taken_as_resolved": "10%"}, "Young's modulus": {"bar": "unchecked", "least_change_taken_as_resolved": "22%"}}}, "caution": "Some of these results are doubtful; see the notes after them.", "density_g_per_cm3": {"mean": 6.418, "standard_error": 0.022, "cells": 5}, "youngs_modulus_gpa": {"mean": 134.139, "standard_error": 4.841, "cells": 4}, "mean_coordination": {"mean": 10.245, "standard_error": 0.031, "cells": 5}, "mean_bond_length_angstrom": {"mean": 2.85, "standard_error": 0.004, "cells": 5}, "formation_energy_ev_per_atom": {"mean": -1.109, "standard_error": 0.006, "cells": 5}, "reuss_lower_bound_on_youngs_modulus_gpa": 122.226, "neighbours": {"N": {"Zr": {"number": 5.695, "median_distance_angstrom": 2.27}}, "Zr": {"N": {"number": 3.068, "median_distance_angstrom": 2.27}, "Zr": {"number": 9.628, "median_distance_angstrom": 3.22}}}, "notes_on_the_results": {"remarks": ["5 of the 6 melts showed Bragg peaks at first, and ended amorphous only when cooled again, faster.", "1 of the 6 melts ended with crystallites or stacked layers, and is left out.", "Cell 6 gave no elastic constants. An atom moved by over 0.15 Å under a strain of 1%, which doesn't count as elastic."]}, "run_times": ["tight r²SCAN relaxation in our DFT code, 5 runs (97 to 102 atoms): 28 to 44 s each on 16 vCPUs (AMD EPYC).", "r²SCAN relaxations in our DFT code at a strain of each sign, 25 runs (97 to 102 atoms): 47 to 167 s each on 16 vCPUs (AMD EPYC, Intel Xeon)."]}